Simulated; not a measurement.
{"formula": "RbHgPdF6", "space_group": "C2", "property": "band gap", "method": {"name": "HSE06, without phonons or spin–orbit coupling", "program": "dft", "known_error": "In our one test on a magnet of a 4d or 5d metal HSE06's gap was about 2 eV wider than the measured one, and in 44 magnetic insulators of 3d metals it missed by 0.7 eV on average."}, "notes": ["The least direct gap is taken within one spin.", "Excitations within a partly filled d shell can absorb light far below this gap.", "Spin–orbit coupling, which is left out, may change this gap.", "Coordinates of k are in the reciprocal axes of the conventional cell.", "The remaining notes are on the crystal's structure and ground state.", "r²SCAN can choose the wrong magnetic order, or give one to a crystal that really has none."], "caution": "The crystal's structure or ground state is in some doubt; see the notes after the results.", "structure": {"cell": {"a": 6.128, "b": 9.642, "c": 5.859, "beta": 92.41}, "sites": [["Rb", "2a", 0, 0, 0], ["Hg", "2b", 0, 0.6787, 0.5], ["Pd", "2b", 0, 0.3282, 0.5], ["F", "4c", 0.1431, 0.4773, 0.6779], ["F", "4c", 0.1571, 0.1864, 0.6814], ["F", "4c", 0.2177, 0.8124, 0.7169]], "relaxed_in": "r²SCAN", "starting_structure": "a calculated one from the Alexandria database"}, "values": {"band_gap_eV": 3.13, "gap_type": "indirect, but nearly direct", "valence_top_at": "Γ", "conduction_bottom_at": "zone-boundary point k = (0, 1, 0.5)", "least_direct_gap_eV": 3.15, "least_direct_gap_at": "zone-boundary point k = (0, 1, 0.5)", "band_gap_with_spin_orbit_eV": null, "sizes_of_the_largest_moments_within_atomic_spheres_μB": {"Pd": 0.62, "F": 0.11}}, "ground_state": {"method": "r²SCAN", "program": "dft", "energy_above_hull_meV_per_atom": 71, "band_gap_eV": 1.38, "band_gap_with_spin_orbit_eV": 1.37, "magnetic_order": "ferromagnetic", "kind_of_order_is_decided_in_this_method": false}, "notes_on_the_results": {"notes": ["Both edges belong to the majority spin.", "HSE06 with spin–orbit coupling isn't set up here for magnets. The change that the coupling makes in r²SCAN would leave a gap of 3.12 eV, but what it does to this partly filled shell there needn't hold in HSE06.", "The remaining notes are on the crystal's structure and ground state.", "The magnetic order is undecided, since the lowest states are too close to rank with confidence."]}, "run_times": {"this_property": ["HSE06 single point with band energies (9 atoms, 45 k-points, bands at 5 k-points, spin-polarised): 36 s on 16 vCPUs (Intel Xeon)."]}}